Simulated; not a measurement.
{"formula": "SrPdGaGe2", "space_group": "I-4m2", "property": "Bader charges", "method": {"name": "r²SCAN, with Bader's analysis of the density", "program": "our DFT code", "known_error": "In our tests on over 100 crystals, our DFT code's and VASP's mean charges of an element differed by 0.01 e in the median, and by about 0.3 e at most, in perchlorates, where our DFT code's match a calculation with all the electrons."}, "notes": ["A Bader charge is not an oxidation state: in a salt it's usually smaller, and in an alloy it also counts how the atoms share the space.", "Our own script averages the atoms' charges, and gives any maximum of the density on a bond between two like atoms of a non-metal or metalloid to those atoms.", "Electrons between the atoms, as in an electride, count as an atom's unless the density has a maximum there."], "values": {"mean_charges_e": {"Sr": 1.38, "Pd": -0.64, "Ga": 0.2, "Ge": -0.47}, "mean_basin_volumes_Å3": {"Sr": 18.5, "Pd": 21.5, "Ga": 17.3, "Ge": 21.7}}, "structure": {"cell": {"a": 4.326, "c": 10.768}, "sites": [["Sr", "2a", 0, 0, 0], ["Pd", "2c", 0, 0.5, 0.25], ["Ga", "2d", 0, 0.5, 0.75], ["Ge", "4e", 0, 0, 0.3807]], "relaxed_in": "r²SCAN", "starting_structure": "a calculated one from the Alexandria database"}, "ground_state": {"method": "r²SCAN", "program": "our DFT code", "energy_above_hull_meV_per_atom": 33, "magnetic_order": "none"}, "run_times": {"this_property": ["Our DFT code, r²SCAN single point with Bader charges (5 atoms, 864 k-points): 20 s on 4 vCPUs (AMD EPYC)."]}}